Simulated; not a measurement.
{"formula": "Lu2O2(O2)", "space_group": "C2/m", "property": "point defect", "of": {"defect": "S on O's site", "site": ["O", "4i", 0.4042, 0, 0.5478]}, "method": {"name": "r²SCAN supercell at one k-point, searched from several starting structures in PBEsol, corrected for its size, and set against HSE06's band edges", "program": "VASP 6.6.1, with our DFT code for the band edges and the permittivity, and pydefect 0.10.1 for the correction"}, "notes": ["Each charge's spin was chosen at a k-point that splits degenerate levels, and in PBEsol unless another came close there, so a higher one may be the true one. An electron that might trap itself beside it wasn't sought. Only the nearest neighbours are listed, so longer bonds may be left out.", "The remaining notes are on the crystal's structure and ground state.", "The gap in r²SCAN is typically 20 to 30% too narrow, by our tests."], "caution": "Some of these results are doubtful; see the notes after them.", "values": {"stable_charges": null, "transition_levels": null, "formation_energy_with_fermi_level_at_valence_band_top_eV": null, "formation_energy_with_fermi_level_in_mid_gap_eV": null}, "structure": {"cell": {"a": 6.762, "b": 3.577, "c": 6.035, "beta": 95.77}, "sites": [["Lu", "4i", 0.1795, 0, 0.2278], ["O", "4i", 0.1454, 0, 0.8535], ["O", "4i", 0.4042, 0, 0.5478]], "relaxed_in": "r²SCAN", "starting_structure": "a calculated one from the Alexandria database"}, "ground_state": {"method": "r²SCAN", "program": "our DFT code", "energy_above_hull_meV_per_atom": 25, "magnetic_order": "none"}, "notes_on_the_results": {"notes": ["Charges from +2 to −4 were calculated, in a supercell of 72 atoms whose images lie 9.5 Å apart. There, at one mean-value k-point, away from Γ, VASP relaxed 26 defect structures with PBEsol, and then, with r²SCAN, the best at each charge that the defect held. A relaxation stops, often at its first step in the second functional, once it is predicted to gain under 4 meV more in the first or 8 meV in the second, and that gain is counted. One that runs out of steps may have up to 50 meV left. The size correction (after Kumagai and Oba) uses a static permittivity of 10.1 to 11.4 by axis. Of two sites it is on the one that is lowest at a charge of 0, by 2.30 eV in PBEsol. Its other charges were started only there, and on another site its levels may differ.", "The band edges are HSE06's, by our DFT code, 5.9 eV apart. Aligned by the mean electrostatic potential, HSE06's valence-band top lies 0.93 eV below r²SCAN's, and its conduction-band bottom 0.72 eV above r²SCAN's, whose gap is 4.28 eV with the supercell's settings. Unless it is said below, a deep level stays put while those edges move, so its depth changes by that edge's shift.", "The defect's levels aren't settled, since at a charge of −4 the whole cell rearranged. Started from the same rearrangement, the perfect supercell gains nothing that matters in PBEsol, so the rearrangement is the defect's own, and reaches too far for this cell.", "The study goes on without counting those runs of the defect, so none of the numbers below is settled. As the Fermi level rises through the gap, the defect's charge goes from +2 to +1, then 0, then −2, then −4. (+2/+1) lies 0.59 eV above the valence-band top and 5.34 eV below the conduction-band bottom. (+1/0) lies 1.17 eV above the valence-band top and 4.75 eV below the conduction-band bottom. (0/−2) lies 3.00 eV above the valence-band top and 2.92 eV below the conduction-band bottom. It takes more than one electron at once, but there the charge −1 lies 0.02 eV higher, so near that a negative U isn't shown. (−2/−4) lies 3.44 eV above the valence-band top and 2.49 eV below the conduction-band bottom. It takes more than one electron at once, but there the charge −3 lies 0.04 eV higher, so near that a negative U isn't shown.", "At a charge of 0, it has 1 O at 1.63 Å, where O had 1 O at 1.47 Å. At a charge of +1, with one unpaired electron and 50% of the atoms' spin on one S and one O, it has 1 O at 1.58 Å, where O had 1 O at 1.47 Å. At a charge of +2, with two unpaired electrons and 41% of the atoms' spin on one S and one O, it has 1 O at 1.55 Å, where O had 1 O at 1.47 Å. At a charge of −2, with two unpaired electrons and 86% of the atoms' spin on four O, it has 1 O at 1.63 Å, where O had 1 O at 1.47 Å. At a charge of −4, it has 1 O at 1.63 Å, where O had 1 O at 1.47 Å.", "Formation energy, not settled: 9.03 eV with the Fermi level in mid-gap (7.27 eV at the valence-band top and −1.79 eV at the conduction-band bottom), with chemical potentials, counted from the elements at 0 K, of −6.68 eV for S and 0.00 eV for O, in equilibrium with solid Lu₂O₃ from the Materials Project and solid Lu₂O₂(SO₄) (structure by analogy). By these energies the crystal can't form from O₂ at 1000 K and 1 bar (−1.10 eV for O), so, of the growths that its competing phases allow, the one that needs the least of that gas is taken, whether or not it is the best. Where the energy is below zero, the defect would form until it had moved the Fermi level. These energies put the crystal 20 meV per atom above its competing phases of other formulas, which is within the functional's error, so it is taken as level with them, which narrows the chemical potentials' range or fixes them.", "At a charge of −2 the defect can capture a hole from the valence-band top, which frees 2.98 eV. Its luminescence isn't settled, since its levels aren't, so these numbers are only for information. The atoms then move, by 3.0 amu^½ Å in mass-weighted distance, and give 1.34 eV to phonons, so the emission peaks at 1.64 eV. Of that relaxation, 0.09 eV is the correction for the cell's size, mostly for the ions' polarisation beyond it. The motion and its forces are only those within the cell. By the forces that set off that motion, the phonons' mean energy is 25 meV, and so the Huang–Rhys factor is 53. That makes the band 0.43 eV wide at half its height in the cold, and 0.64 eV at 300 K. The two states' parabolas cross 0.50 eV up, which is the classical barrier to capture without light. Any error in HSE06's gap passes into these energies. This capture is at the level (−1/−2), 2.98 eV above the valence-band top and 2.95 eV below the conduction-band bottom. That isn't among the levels above, since the state at a charge of −1 misses being stable by 0.02 eV where it comes nearest. In that state, with one unpaired electron and 87% of the atoms' spin on two O, it has 1 O at 1.63 Å, where O had 1 O at 1.47 Å.", "At a charge of −4 at least one starting structure didn't settle, or rearranged the whole cell, and is left out. Not every starting structure settled in the search for a distortion that traps a hole at a charge of 0, so a lower state at a charge of +1 may have been missed.", "These further numbers aren't settled. Another state at a charge of −4 isn't counted, since the whole cell rearranged. If it is counted, then by r²SCAN's own states, at +2, +1, 0, −1, −2, −3 and −4, (0/−4) lies 2.90 eV above the valence-band top. The formation energy in mid-gap is then 8.78 eV, under the conditions of growth that favour the defect most."], "on_the_method": {"known_error": "This sort of defect wasn't checked systematically, but donors' levels deeper than 0.1 eV were 0.4 eV from measured ones on average, and anion vacancies' 0.6 eV; formation energies were 0.5 eV off for Schottky and Frenkel pairs, nearly all in halides, and a like calculation of neutral oxygen vacancies was 0.8 eV off."}}, "run_times": {"this_property": ["Our DFT code, r²SCAN single point (6 atoms, 128 k-points): 6 s on 4 vCPUs (AMD EPYC).", "Our DFT code, HSE06 single point with band energies (6 atoms, 81 k-points, bands at 8 k-points): 38 s on 16 vCPUs (Intel Xeon).", "Our DFT code, r²SCAN single point with band energies (6 atoms, 256 k-points, bands at 4 k-points): 7 s on 4 vCPUs (Intel Xeon Platinum 8488C).", "Our DFT code, r²SCAN DFPT Γ-point phonons, permittivity and Born charges with their ground state (6 atoms, 128 k-points, further k-points of its own for the field's response): 11 s on 16 vCPUs (AMD EPYC).", "pydefect, finite-size charge corrections, 43 runs: 2 to 7 s each on 4 vCPUs, summing to 2.3 min.", "Its runs, timed or not, include those on the perfect crystal, and any on an element, but not those behind its hull of competing phases."]}}